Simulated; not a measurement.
{"formula": "BaFe2S4", "space_group": "I4/m", "property": "refractive index and optical absorption", "method": {"name": "r²SCAN by independent particles, moved to HSE06's gap, without excitons, local fields, phonons or spin–orbit coupling", "program": "dft", "known_error": "We have no test on magnets, and in our tests on 54 other crystals with direct gaps over 1.2 eV, it missed the refractive index measured below the gap by 3% on average."}, "notes": ["In a magnet one shift for all transitions is crude, and those within an ion's own shell, which colour many such crystals, are missing.", "HSE06 can open a false gap in a magnetic chalcogenide, pnictide or intermetallic compound of V, Cr, Fe, Co or Ni that is really a metal, or make a real gap far too wide: in one of our tests three times the measured one.", "The onsets share the error of HSE06's gap. In our tests on 44 magnetic insulators of 3d metals, HSE06 missed the measured gap, mostly an edge of absorption, by 0.7 eV on average, and was usually too wide.", "Coordinates of k are in the reciprocal axes of the conventional cell.", "The remaining notes are on the crystal's structure and ground state.", "A real form can lie above another if it is made at high pressure or temperature. DFT can also misrank two forms, as r²SCAN puts rutile above anatase, and hcp Co above bcc.", "r²SCAN can choose the wrong magnetic order, or give one to a crystal that really has none."], "caution": "Some of these results are doubtful; see the notes after them.", "structure": {"cell": {"a": 7.751, "c": 5.351}, "sites": [["Ba", "2a", 0, 0, 0], ["Fe", "4d", 0, 0.5, 0.25], ["S", "8h", 0.1946, 0.3802, 0]], "relaxed_in": "r²SCAN", "starting_structure": "a calculated one from the Materials Project"}, "values": {"refractive_index_at_long_wavelengths": 2.61, "electronic_permittivity": 6.81, "refractive_index_at_589_nm": 2.96, "refractive_index_at_589_nm_by_polarisation": {"across c": 2.81, "along c": 3.23}, "birefringence_at_long_wavelengths": 0.303, "birefringence_at_589_nm": 0.419, "abbe_number": null, "onset_of_direct_absorption_at_1_per_μm_eV": 2.66, "onset_above_band_gap_eV": 0.3, "onset_of_direct_absorption_at_10_per_μm_eV": 2.68, "direct_absorption_at_589_nm_per_μm": 0, "efficiency_of_an_ideal_solar_cell_0.5_μm_thick_by_direct_absorption_percent": 8.3}, "ground_state": {"method": "r²SCAN", "program": "dft", "energy_above_hull_meV_per_atom": 9, "magnetic_order": "antiferromagnetic"}, "notes_on_the_results": {"notes": ["Every transition is moved up by 1.12 eV, which makes the least direct gap 2.66 eV, as in HSE06. The band gap in HSE06 is 2.36 eV, and without phonons nothing is absorbed between the two.", "The transition across r²SCAN's least direct gap, at a point near k = (0.52, 0.09, 0.49), is weak: its Kane energy 2|p|²/m is 0.34 eV, as a mean over polarisations (0.24 across c and 0.55 along c). The first transition at that point whose mean Kane energy is 1 eV or more lies 3.01 eV higher. But absorption is strong just above that gap, so the transition across the least direct gap doesn't describe the edge.", "Up to 10 eV, the mean ε₂, smoothed, has peaks of 10 at 3.2 eV, 8.1 at 4.3 eV, 5.9 at 5.1 eV and 4.8 at 8.6 eV.", "The mean index rises by 0.5355 from 656 to 486 nm, for an Abbe number of 3.7, which doesn't count, since the crystal absorbs at or near those wavelengths.", "Sunlight (AM1.5G) offers 8.1 mA/cm² above the band gap of 2.36 eV, of which a film 500 nm thick on a mirror, with no reflection at its front, absorbs 4.4. With only the radiative loss of a perfect absorber with that gap, a film's efficiency would be 8.3%. That counts only direct absorption. With so indirect a gap a real film also absorbs with a phonon's help, as silicon does, and could be far more efficient.", "The remaining notes are on the crystal's structure and ground state.", "The crystal lies 9 meV per atom above another structure of this formula, one from the Materials Project in space group I422.", "Without a U, the gap in r²SCAN of a compound with moments on an open d shell can be several times too narrow."]}, "run_times": {"this_property": ["HSE06 single point with band energies (7 atoms, 45 k-points, bands at 5 k-points, spin-polarised): 2.4 min on 16 vCPUs (AMD EPYC).", "r²SCAN single point with independent-particle optics, 2 runs (7 atoms, 256 k-points, spin-polarised): 57 s (1 k-point for the optics, 28 empty bands) and 7.7 min (46 empty bands) on 4 vCPUs (Intel Xeon).", "Together these used 73 vCPU-minutes."]}}